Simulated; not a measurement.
{"material": "amorphous Si₅₇Sr₃₅Al₈ oxynitride with 36% N", "nominal_atomic_percent": {"Al": 3.38, "N": 20.77, "O": 36.93, "Si": 24.11, "Sr": 14.8}, "how_its_cells_were_made": "The learned potential PET-MAD-S 1.6 cooled 6 melts of about 101 atoms (starting temperature 3800 to 4300 K) at 83 to 94 K/ps, with its pressure corrected to DFT's, to 45% of their starting temperature, and then to 300 K in a few ps. VASP, in r²SCAN+rVV10 without spin, then relaxed each glass's atoms and volume at 0 K. Springs kept the hot anions from pairing. So fast a quench leaves more disorder than a real glass has, and the composition may really crystallise or unmix.", "cell": "Number 5 of 6. One cell's values scatter about the glass's.", "atoms_in_the_cell": {"Al": 3, "N": 21, "O": 38, "Si": 25, "Sr": 15}, "structure": {"method": "A learned potential's quench, last relaxed in r²SCAN+rVV10 by our DFT code.", "cubic_cell_side_angstrom": 11.263, "positions_angstrom": {"Al": [[4.15, 0.76, 6.17], [8.24, 6.83, 2.37], [6.91, 2.96, 2.71]], "N": [[8.32, 10.5, 5.85], [0.23, 3.97, 7.65], [2.67, 0.52, 4.97], [1.48, 10.66, 8.86], [6.77, 7.53, 1.55], [7.28, 5.65, 10.68], [6.88, 1.08, 2.63], [0.35, 4.61, 10.12], [10.52, 8.92, 7.13], [7.41, 8.06, 9.98], [1.36, 1.51, 7.09], [6.77, 9.66, 3.46], [10.9, 8.56, 9.68], [10.35, 0.08, 8.48], [0.89, 6.71, 8.02], [10.97, 11.23, 5.24], [2.73, 5.45, 4.06], [9.28, 2.95, 9.27], [5.48, 2.75, 3.98], [3.14, 8.49, 8.31], [5.58, 0.13, 5.12]], "O": [[9.56, 7.95, 2.01], [2.5, 9.85, 3.07], [9.84, 1.16, 0.24], [1.21, 7.61, 2.15], [7.31, 6.97, 3.9], [0.74, 2.55, 5.0], [4.74, 2.34, 6.67], [4.7, 7.91, 3.2], [4.97, 4.77, 5.73], [0.02, 9.97, 2.17], [1.56, 1.03, 2.51], [6.77, 6.25, 8.02], [1.77, 8.2, 5.88], [9.33, 6.53, 8.49], [8.97, 5.36, 1.9], [10.97, 3.85, 2.46], [8.52, 3.27, 3.38], [6.73, 10.44, 0.77], [5.61, 3.48, 10.33], [7.11, 3.41, 6.25], [0.64, 2.06, 9.5], [2.36, 2.89, 0.2], [4.21, 0.52, 2.72], [3.94, 10.87, 7.43], [6.08, 8.84, 5.92], [7.86, 2.89, 0.3], [4.85, 7.3, 11.02], [2.55, 3.99, 6.41], [2.21, 5.48, 0.6], [3.36, 6.34, 6.79], [8.94, 10.53, 2.29], [7.72, 0.87, 9.83], [2.61, 4.83, 9.27], [2.09, 9.59, 0.57], [9.83, 5.4, 4.4], [4.08, 10.46, 9.98], [10.03, 8.91, 4.36], [6.22, 4.2, 1.59]], "Si": [[10.6, 7.6, 8.29], [1.97, 4.28, 10.81], [5.53, 1.06, 3.7], [0.61, 0.82, 8.42], [10.85, 3.32, 9.19], [9.62, 4.45, 3.11], [2.27, 7.53, 7.24], [6.82, 10.11, 5.2], [1.08, 5.13, 8.58], [3.13, 10.17, 8.67], [3.35, 5.19, 5.55], [8.78, 1.94, 10.53], [1.19, 3.12, 6.53], [7.29, 10.75, 2.24], [9.94, 9.96, 5.74], [9.92, 9.31, 2.79], [7.8, 6.56, 9.24], [1.45, 9.17, 1.98], [6.5, 7.21, 11.18], [11.14, 9.85, 8.55], [1.05, 0.87, 5.51], [6.3, 8.05, 3.14], [2.69, 0.23, 3.31], [6.77, 4.11, 0.01], [5.64, 3.23, 5.61]], "Sr": [[2.35, 7.61, 10.45], [10.18, 1.38, 2.96], [10.92, 6.18, 0.73], [3.8, 9.1, 5.12], [1.99, 3.44, 2.8], [5.69, 8.6, 8.23], [4.94, 4.58, 8.32], [7.9, 5.7, 5.92], [5.57, 1.11, 10.81], [0.6, 6.8, 4.4], [8.35, 1.38, 7.38], [1.09, 0.65, 0.14], [8.83, 10.06, 10.67], [4.53, 9.48, 1.06], [4.26, 5.82, 2.1]]}}, "density": {"method": "The volume that VASP's r²SCAN+rVV10 gave after the learned potential's quench.", "known_error": "It was 4% from the measured density (root mean square) in 45 oxide glasses and dense films.", "g_per_cm3": 3.49}, "thermal_conductivity": {"method": "Calculated by the harmonic theory of Allen and Feldman, in r²SCAN+rVV10 without spin, by our plane-wave PAW DFT code. That relaxed the cell's atoms again at its volume, to 0.003 eV/Å, and found its force constants by perturbation theory, at 500 eV and Γ. They were interpolated to 4×4×4 wavevectors, with the long-ranged forces of the Born charges. A mode's diffusivity sums its couplings to the others by the heat flux, and we gave that sum's delta function a Gaussian's standard deviation of 1.3 meV, which is four spacings of the lower half of the modes. The modes have Bose–Einstein statistics, and the structure is frozen at every temperature. Anharmonicity, the long free paths of sound waves, any electrons' heat and a film's interfaces are left out.", "known_error": "It usually reads low, and it failed its check on films. For about 55 bulk oxide glasses at room temperature, it gave a median 0.8 of the measured value, and 0.65 to 1.1 for eight in ten. About a quarter of those were measured as diffusivities, which we multiplied by our own heat capacities. For 19 oxide and nitride films the median was 0.8 too, but that range was 0.5 to 1.6, and it predicted the changes between one laboratory's films no better than assuming none. In–Zn and In–Ga–Zn oxides read 0.45 to 0.75, and no oxide of Hf or Zr could be checked. Other temperatures are nearly unchecked, and the cold values can be much lower still, as Si₃N₄'s was at 100 K.", "at_300_k_w_per_m_k": 0.67, "along_x_y_and_z_at_300_k_w_per_m_k": [0.671, 0.783, 0.557], "by_temperature_w_per_m_k": {"100 K": 0.354, "150 K": 0.477, "200 K": 0.562, "250 K": 0.624, "300 K": 0.67, "400 K": 0.733, "500 K": 0.772, "600 K": 0.797}}, "dielectric_response": {"method": "Perturbation theory in r²SCAN+rVV10 by our DFT code, on a shifted 2×2×2 mesh, with the ions' part from the harmonic modes at Γ. One soft mode can dominate that part in a cell.", "known_error": "These weren't themselves checked against measurements. In 356 oxide cells both constants were a median 2% above those of a method in VASP, whose static constant erred by about 25% against measured oxides. That one was 1.6 to 1.8 times too high for five of nine films with much La or Zr, and only 0.4 to 0.6 of the four highest measured constants, those of Nb₂O₅, SrTa₂O₆, LaLuO₃ and a bismuth borate.", "electronic_dielectric_constant": 3.09, "static_dielectric_constant": 9.97, "mean_born_charges_e": {"Al": 2.69, "N": -2.22, "O": -1.91, "Si": 2.96, "Sr": 2.48}}, "run_times": ["r²SCAN+rVV10 relaxation, perturbation theory with a field and Allen–Feldman sums in our DFT code (102 atoms): 464 s on 16 vCPUs (AMD EPYC)."]}